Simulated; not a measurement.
{"formula": "Mg2IrZn", "space_group": "Pmmn", "property": "optical response and colour of a metal", "method": {"name": "r²SCAN", "program": "dft", "known_error": "In our tests on 21 metals, its reflectance near 633 nm missed the measured one by 4 percentage points in the median, but by 19 to 28 in copper, TiN and AuAl₂, and in an earlier test by 38 in VN."}, "notes": ["The spectrum is that of independent particles, without local fields or spin–orbit coupling. The free electrons' damping isn't calculated, but taken as 0.1 eV. The transitions between bands are smeared by 0.1 eV, and their lifetimes, which would smooth peaks and dips, are left out.", "A reflectance is a flat surface's at normal incidence, and the colour is that of its mirror reflection in daylight. They and ε are means over polarisations. The film is free-standing and has that mean ε, and the sunlight is AM1.5G. The sphere is far smaller than the wavelength, and a value for a range is a mean over photon energy.", "The lowest plasmon is taken as the first energy at which ε₁ rises through zero with an ε₂ under 2, or under 5 if that zero is sharp. The strongest peak of energy loss can lie far higher. Over 8 eV ε₁ often grazes zero, so the plasmon can be many eV wide, and another zero could have counted. Its energy hasn't been tested against measurement."], "values": {"unscreened_plasma_energy_of_free_electrons_eV": 5.14, "least_unscreened_plasma_energy_over_polarisations_eV": 4.52, "polarisation_of_plasmon_and_onset": "along a", "lowest_plasmon_eV": 15.02, "interband_onset_eV": null, "reflectance_percent": {"450 nm": 57, "550 nm": 61, "633 nm": 61, "650 nm": 61}, "permittivity_at_633_nm": {"ε1": -6.8, "ε2": 20}, "interband_ε2": {"0.5 eV": 42, "0.75 eV": 50, "1 eV": 35, "1.25 eV": 28, "1.5 eV": 26, "2 eV": 20, "3 eV": 11, "5 eV": 5.2}, "plasmonic_quality_−ε1/ε2_at_633_nm": 0.33, "colour_CIELAB": {"L*": 82, "a*": -1, "b*": 4, "C*": 4}, "sunlight_absorbed_by_an_opaque_piece_percent": 36, "daylight_through_a_10_nm_film_percent": 23, "width_of_hyperbolic_range_eV": 0.0, "absorption_of_a_small_sphere_in_water_um2_per_um3": {"400 to 700 nm": 18, "700 to 1350 nm": 4.8}, "mean_interband_ε2_from_800_to_2500_nm": 36}, "structure": {"origin_choice": 2, "cell": {"a": 4.506, "b": 5.613, "c": 4.946}, "sites": [["Mg", "4e", 0.25, 0.0024, 0.1759], ["Ir", "2a", 0.25, 0.25, 0.6749], ["Zn", "2b", 0.25, 0.75, 0.6376]], "relaxed_in": "r²SCAN", "starting_structure": "a calculated one from the Alexandria database"}, "ground_state": {"method": "r²SCAN", "program": "dft", "energy_above_hull_meV_per_atom": 76, "magnetic_order": "none"}, "notes_on_the_results": {"notes": ["The free electrons' plasma energy is 5.14 eV (6.1 along a, 4.7 along b and 4.5 along c). The plasmon is given for light polarised along a, where the crystal conducts best. That polarisation's ε₁ first rises through zero at 6.34 eV, but with an ε₂ of 3.4 that is too damped to count as a plasmon. With such a loss a zero counts only if its width is under a fifth of its energy, and this one's width is 2.99 eV. The lowest zero that is sharp, or has little loss, is the plasmon at 15.02 eV.", "Up to 8 eV, the mean ε₂ of the transitions between bands has a local peak of 50 at 0.8 eV. For light polarised along a, the ε₂ of the transitions between bands is already over 1 at 0.3 eV, the lowest energy that is looked at, so no onset is given. A clear window, in which it stays under 1 just above the plasmon, is looked for only where the plasmon lies under 5 eV.", "At 633 nm, by axis, ε is −3.2 + 18i along a, −14 + 23i along b and −2.8 + 20i along c. Depending on the polarisation, it reflects 56% along a, 70% along b and 56% along c, a contrast of 14 points.", "The absorption of a small sphere of it in water has no strong, clear peak between 0.5 and 5 eV, but rises to 104 μm² per μm³ by 5 eV. The sphere's plasmon needs ε₁ near −3.5 and a small ε₂.", "From 6.34 eV to 6.72 eV, ε₁ is negative for one polarisation and positive for another, and that is the widest of several such stretches. But to count as hyperbolic it has to be larger in size than ε₂ in both, and no such range is 0.05 eV wide. Within that stretch it comes nearest at 6.56 eV, where ε is 0.59 + 4.1i along a, −1.1 + 4.2i along b and −0.81 + 4.8i along c.", "The remaining notes are on the crystal's structure and ground state.", "The crystal lies 76 meV per atom above another structure of this formula, one built by analogy with a form of Mg₂RhZn, in space group Cmcm."]}, "run_times": {"this_property": ["r²SCAN single point with independent-particle optics (8 atoms, 490 k-points, 245-point k-mesh for the optics, 101 bands, k·p interpolation between the k-points): 46 s on 4 vCPUs (AMD EPYC)."]}}